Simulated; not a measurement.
{"formula": "CrPd2", "space_group": "Immm", "property": "relaxed structure and formation energy", "method": {"name": "r²SCAN", "program": "dft", "known_error": "On magnetic metals in our tests, it missed measured formation enthalpies by 0.08 eV per atom and volumes by 2% on average. Its competing phases and elements may have used any of our builds. Put on one zero, their energies agreed within 0.13 meV per atom in nine of ten, but about one magnetic run in fifty ended in another state."}, "notes": ["A learned potential took the relaxation's first steps, and DFT finished it. No distortion of lower symmetry was looked for, except any that an order of spins or orbitals brings, so the crystal may be unstable against one.", "The hull is built from a list of measured and predicted phases of these elements, in the same method. Most of those were relaxed by a learned potential and then loosely by DFT, which in a few left the potential's cell as it was.", "In our tests the cohesive energies of 22 transition metals missed by 0.4 eV per atom on average, and a compound carries its elements' errors in proportion.", "The states at the Fermi level are averaged over about 0.1 eV.", "r²SCAN puts the magnetic metals Cr, Fe and Co too low in energy beside many of their compounds, so one that has been made can seem unstable, most of all where that element is among its competing phases. In our tests, the formation energies of CoSb, Co₂P, Zr₂Co, HfCo₂, FeGe, FeSi and Cr₃Si lay about 0.1 to 0.2 eV per atom above measured ones, but those of Pt's alloys with Cr or Fe (CrPt₃, FePt, FePt₃ and Fe₃Pt) lay about as far below.", "r²SCAN can give a metal moments that are too large, or that the real one lacks, and can choose the wrong order.", "r²SCAN's large moments on Cr made several metals' volumes over 5% too large in our tests."], "caution": "Some of these results are doubtful; see the notes after them.", "values": {"formation_energy_eV_per_atom": -0.161, "energy_above_hull_meV_per_atom": 0, "cohesive_energy_eV_per_atom": 4.06, "band_gap_eV": 0.0, "states_at_fermi_level_per_eV_per_atom": 0.8, "unenhanced_sommerfeld_coefficient_mJ_per_K2_per_mol_of_atoms": 1.9, "density_g_per_cm3": 9.98, "volume_Å3_per_atom": 14.69, "magnetic_order": "antiferromagnetic", "kind_of_order_is_decided_in_this_method": true, "net_moment_μB_per_formula_unit": 0.0, "dimensions_of_bonding": 3, "is_polar": false, "nearest_neighbours_Å": {"Cr–Pd": 2.72}, "neighbours": {"Cr": "10 Pd (8 at 2.72 and 2 at 2.81 Å) and 2 Cr at 2.79 Å [cuboctahedron]", "Pd": "5 Cr (4 at 2.72 and 1 at 2.81 Å) and 7 Pd (1 at 2.73, 4 at 2.76 and 2 at 2.79 Å) [cuboctahedron]"}, "lowest_mixture_of_other_formulas": [{"formula": "Cr3Pd7", "space_group": "C2/m", "share_of_atoms": 0.833, "formation_energy_eV_per_atom": -0.159, "structure_is_from": "Alexandria"}, {"formula": "CrPd", "space_group": "P4/mmm", "share_of_atoms": 0.167, "formation_energy_eV_per_atom": -0.149, "structure_is_by_analogy": true}], "energy_above_that_mixture_meV_per_atom": -3}, "structure": {"cell": {"a": 2.794, "b": 3.778, "c": 8.35}, "sites": [["Cr", "2a", 0, 0, 0], ["Pd", "4i", 0, 0, 0.3365]], "relaxed_in": "r²SCAN", "before_relaxation": {"source": "a calculated one from the Alexandria database", "space_group": "Immm", "cell": {"a": 2.848, "b": 3.647, "c": 8.611}, "sites": [["Cr", "2a", 0, 0, 0], ["Pd", "4i", 0, 0, 0.3401]]}}, "notes_on_the_results": {"notes": ["The formation energy is relative to antiferromagnetic bcc Cr and fcc Pd (ferromagnetic in r²SCAN, unlike the real metal; the moments lower that metal by about 10 meV per Pd atom).", "Another structure of this formula, one built by analogy with a form of MnPd₂, in space group Pnma, lies 5 meV per atom above the crystal, which counts as a tie, and has nearly the same volume."]}, "run_times": {"relaxation_and_ground_state": ["The learned potential PET-OMat, first guess at the structure, which DFT may not use (3 atoms): 6 s on 4 vCPUs (AMD EPYC).", "r²SCAN single point, 11 runs (spin-polarised): from 8 s (3 atoms, 200 k-points) to 39 s (6 atoms, 576 k-points, light settings) on 4 vCPUs (Intel Xeon), summing to 4.4 min.", "r²SCAN single point, 8 runs (spin-polarised): from 7 s (6 atoms, 576 k-points, light settings) to 33 s (12 atoms, 288 k-points, light settings) on 16 vCPUs (Intel Xeon), summing to 2.1 min.", "r²SCAN relaxation (3 atoms, 960 k-points, spin-polarised, 6 steps): 36 s on 4 vCPUs (Intel Xeon).", "r²SCAN relaxation, 2 runs (spin-polarised): 26 s (6 atoms, 432 k-points, 6 steps) and 36 s (3 atoms, 4,608 k-points, 8 steps) on 16 vCPUs (Intel Xeon).", "r²SCAN single point with band energies (6 atoms, 972 k-points, bands at 654 k-points, spin-polarised): 29 s on 16 vCPUs (Intel Xeon).", "Together these used 79 vCPU-minutes."]}}